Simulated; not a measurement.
{"material": "P-3m1 Ag₂F(01-11) on R-3m Sb(0001)", "family": "joints between two conductors", "design": {"substrate": "Sb", "film": "Ag2F", "fit": 1}, "method": "One abrupt interface between two stoichiometric slabs in vacuum, at 0 K, with the film strained to the substrate. Indices are on the axes of each space group's standard setting. Each crystal was relaxed beforehand in r²SCAN+rVV10 in VASP. The learned potential PET-MAD ranked its faces and endings, and with D3 chose the arrangement, and but for magnetic metals and some other magnets set the film's thinning and inner displacements and each slab's far face, which DFT holds as they are. r²SCAN+rVV10 in our DFT code (PAW, 480 eV, dipole correction) relaxed up to 6 Å on each side of the interface, and the same atoms of each slab alone, for up to three pairs of endings. The values are those of the pair with the highest work of separation less the cost of its two cuts, which is the potential's less what the bare slabs gain in DFT.", "check_against_measurements": {"summary": "The works were compared with published values for 30 pairs. The 6 pairs of solid elements, whose values rest on estimated surface energies, were 0.27 J/m² off (root mean square), but the 24 of a metal on a carbide, nitride or boride, mostly measured as liquid drops and then raised by 28% (the median by which the solid metals' calculated surface energies exceed their liquids' measured surface tensions), were 1.3 J/m² too high on average, and their differences hardly beat predicting none (1.15 against 1.26 J/m²). The work functions of 41 faces, nearly all of elements, were 0.31 eV off, and 0.11 eV too low on average. Works between other compounds, and the distance, are unchecked. About a fifth of the library was added after this comparison: most of its magnets, ordered alloys and semimetals, every crystal of over 24 atoms, and those with Pr, Nd or a noble gas.", "properties": {"work of separation": {"bar": "missed, with an error in a change of 1.18 J/m², against a bar of 0.45 and 1.44 for predicting no change", "least_change_taken_as_resolved": "1.45 J/m²"}, "contact potential": {"bar": "missed, with an error in a change of 0.41 eV, against a bar of 0.30 and 0.82 for predicting no change", "least_change_taken_as_resolved": "0.45 eV"}}}, "warnings": ["Nothing tests how far the two crystals would react in time, or whether this interface could be grown. Other faces, endings or oxygen contents can give very different values."], "caution": "Some of these results are doubtful; see the notes after them.", "substrate": {"formula": "Sb", "space_group": "R-3m", "lattice_lengths_A": [4.33, 4.33, 11.337], "face": "(0001)", "cells_in_the_ending": 1, "outer_planes_before_relaxing": "Sb, Sb at 1.5 Å", "bare_work_function_eV": 4.27}, "film": {"formula": "Ag2F", "space_group": "P-3m1", "lattice_lengths_A": [2.97, 2.97, 5.714], "face": "(01-11)", "cells_in_the_ending": 1, "outer_planes_before_relaxing": "Ag₂F, Ag₂F at 2.4 Å", "on_the_relaxed_bare_face": "each element's outermost atom lies at a depth of 0.0 Å for F and 0.1 Å for Ag", "note": "The lattice lengths are the unstrained crystal's, and the bare levels the strained film's.", "bare_work_function_eV": 4.7}, "fit": "8 cells of Ag₂F(01-11) on 9 of Sb(0001), with [2-1-10] along [41-50], in 146.1 Å² and 192 atoms; the film is strained by +2.2% and −4.0% in the plane and +0.8% along its normal", "values": {"work_of_separation_J_per_m2": 0.79, "shortest_distance_across_A": 2.72, "contact_potential_eV": 0.43}, "standard_errors": {}, "definitions": {"work_of_separation_J_per_m2": "The energy to part the interface into two relaxed slabs, with the film still strained.", "shortest_distance_across_A": "The shortest distance between an atom of the substrate and one of the film.", "contact_potential_eV": "The film's work function less the substrate's, on the bare faces that join."}, "search": ["the learned potential PET-MAD, with D3's dispersion, relaxed 32 placings, and has a work of separation of 0.89 J/m² for this one", "Sb ends, before relaxing and in one cell of its face, in Sb, Sb at 1.5 Å", "Ag₂F ends, before relaxing and in one cell of its face, in Ag₂F, Ag₂F at 2.4 Å"], "other_endings": [], "bonding": "shortest distance across 2.72 Å (Ag–Sb, the film's atom first); contacts within 1.17 times their covalent radii and 0.7 Å of both atoms' shortest: Ag–Sb 11.0 per nm² at 2.72–3.29 Å", "structure": {"cell_A": [[-2.165, 11.249, 0.0], [-12.989, 0.0, 0.0], [0.0, 0.0, 38.4]], "symbols": "Sb Sb Sb Sb Sb Sb Sb Sb Sb Sb Sb Sb Sb Sb Sb Sb Sb Sb Sb Sb Sb Sb Sb Sb Sb Sb Sb Sb Sb Sb Sb Sb Sb Sb Sb Sb Sb Sb Sb Sb Sb Sb Sb Sb Sb Sb Sb Sb Sb Sb Sb Sb Sb Sb Sb Sb Sb Sb Sb Sb Sb Sb Sb Sb Sb Sb Sb Sb Sb Sb Sb Sb Ag F Ag Ag F Ag Ag F Ag Ag F Ag Ag F Ag Ag F Ag Ag F Ag Ag F Ag Ag F Ag Ag F Ag Ag F Ag Ag F Ag Ag F Ag Ag F Ag Ag F Ag Ag F Ag Ag F Ag Ag F Ag Ag F Ag Ag F Ag Ag F Ag Ag F Ag Ag F Ag Ag F Ag Ag F Ag Ag F Ag Ag F Ag Ag F Ag Ag F Ag Ag F Ag Ag F Ag Ag F Ag Ag F Ag Ag F Ag Ag F Ag Ag F Ag Ag F Ag Ag F Ag Ag F Ag Ag F Ag", "substrate_atoms": 72, "positions_from_the_learned_potential_A": [[-8.66, 0.01, 6.71], [-6.49, 1.25, 8.21], [-8.65, 2.5, 10.53], [-6.49, 3.75, 12.02], [-6.49, 1.25, 14.28], [-8.67, 2.5, 15.78], [-8.66, 0.05, 17.93], [-6.57, 1.14, 19.6], [-10.82, 3.75, 6.71], [-8.66, 5.0, 8.21], [-10.82, 6.25, 10.53], [-8.66, 7.5, 12.02], [-8.66, 5.0, 14.28], [-10.83, 6.26, 15.79], [-10.88, 3.75, 18.05], [-8.75, 5.02, 19.6], [-12.99, 7.5, 6.71], [-10.82, 8.75, 8.21], [-12.98, 10.0, 10.53], [-10.82, 11.25, 12.02], [-10.82, 8.75, 14.28], [-13.0, 9.99, 15.77], [-13.03, 7.48, 18.0], [-10.81, 8.77, 19.41], [-4.33, 0.01, 6.71], [-2.16, 1.25, 8.21], [-4.32, 2.5, 10.53], [-2.16, 3.75, 12.02], [-2.16, 1.25, 14.28], [-4.36, 2.51, 15.78], [-6.47, 11.22, 18.09], [-2.13, 1.34, 19.59], [-6.49, 3.75, 6.71], [-4.33, 5.0, 8.21], [-6.49, 6.25, 10.53], [-4.33, 7.5, 12.02], [-4.33, 5.0, 14.28], [-6.49, 6.23, 15.78], [-6.53, 3.7, 18.1], [-4.29, 4.98, 19.47], [-8.66, 7.5, 6.71], [-6.49, 8.75, 8.21], [-8.65, 10.0, 10.53], [-6.49, 11.25, 12.02], [-6.49, 8.75, 14.28], [-8.64, 9.99, 15.79], [-8.6, 7.52, 18.02], [-6.39, 8.74, 19.59], [-12.99, 0.01, 6.71], [-10.82, 1.25, 8.21], [-12.98, 2.5, 10.53], [-10.82, 3.75, 12.02], [-10.82, 1.25, 14.28], [-12.98, 2.49, 15.78], [-12.96, 0.02, 18.12], [-10.71, 1.27, 19.58], [-2.16, 3.75, 6.71], [-12.99, 5.0, 8.21], [-2.16, 6.25, 10.53], [-12.99, 7.5, 12.02], [-12.99, 5.0, 14.28], [-2.16, 6.24, 15.77], [-2.16, 3.8, 17.92], [-13.1, 5.02, 19.54], [-4.33, 7.5, 6.71], [-2.16, 8.75, 8.21], [-4.32, 10.0, 10.53], [-2.16, 11.25, 12.02], [-2.16, 8.75, 14.28], [-4.33, 10.0, 15.79], [-4.34, 7.49, 17.96], [-2.24, 8.71, 19.57], [-5.18, 1.37, 31.56], [-3.0, 0.41, 31.69], [-1.36, 2.27, 31.48], [-3.88, 0.17, 29.21], [-2.27, 1.99, 29.13], [-13.04, 1.05, 29.12], [-3.06, 1.83, 26.84], [-0.87, 0.81, 26.8], [-12.21, 2.61, 26.77], [-1.66, 0.57, 24.51], [-13.04, 2.44, 24.46], [-4.32, 1.45, 24.39], [-0.9, 2.22, 22.11], [-12.08, 3.97, 22.02], [-2.95, 0.2, 22.07], [-11.68, 1.37, 31.56], [-9.49, 0.41, 31.69], [-7.86, 2.27, 31.48], [-10.37, 0.17, 29.21], [-8.76, 1.99, 29.13], [-6.54, 1.05, 29.12], [-9.55, 1.83, 26.84], [-7.37, 0.81, 26.8], [-5.71, 2.61, 26.77], [-8.19, 0.58, 24.49], [-6.53, 2.44, 24.45], [-10.85, 1.45, 24.36], [-7.34, 2.17, 22.15], [-5.82, 3.96, 22.03], [-9.51, 0.28, 22.04], [-6.81, 9.81, 31.56], [-4.62, 8.85, 31.69], [-2.99, 10.7, 31.48], [-5.5, 8.61, 29.21], [-3.89, 10.43, 29.13], [-14.66, 9.48, 29.12], [-4.68, 10.27, 26.84], [-2.49, 9.25, 26.8], [-13.83, 11.04, 26.77], [-3.31, 9.01, 24.48], [-14.63, 10.83, 24.49], [-5.95, 9.9, 24.38], [-2.51, 10.55, 22.1], [-11.91, 1.13, 22.14], [-4.58, 8.68, 21.98], [-13.3, 9.81, 31.56], [-11.12, 8.85, 31.69], [-9.48, 10.7, 31.48], [-12.0, 8.61, 29.21], [-10.38, 10.43, 29.13], [-8.17, 9.48, 29.12], [-11.18, 10.27, 26.84], [-8.99, 9.25, 26.8], [-7.33, 11.04, 26.77], [-9.77, 9.03, 24.52], [-8.16, 10.9, 24.48], [-12.45, 9.89, 24.39], [-9.03, 10.66, 22.1], [-5.0, 1.29, 22.04], [-11.09, 8.7, 22.13], [-6.27, 7.0, 31.56], [-4.08, 6.04, 31.69], [-2.44, 7.89, 31.48], [-4.96, 5.8, 29.21], [-3.35, 7.62, 29.13], [-14.12, 6.67, 29.12], [-4.14, 7.45, 26.84], [-1.95, 6.43, 26.8], [-13.29, 8.23, 26.77], [-2.75, 6.2, 24.51], [-14.07, 8.05, 24.41], [-5.4, 7.08, 24.37], [-1.88, 7.79, 22.16], [-13.24, 9.71, 21.92], [-4.04, 5.9, 22.1], [-12.76, 7.0, 31.56], [-10.58, 6.04, 31.69], [-8.94, 7.89, 31.48], [-11.46, 5.8, 29.21], [-9.84, 7.62, 29.13], [-7.63, 6.67, 29.12], [-10.63, 7.45, 26.84], [-8.45, 6.43, 26.8], [-6.79, 8.23, 26.77], [-9.25, 6.22, 24.52], [-7.56, 8.05, 24.49], [-11.89, 7.07, 24.39], [-8.45, 7.83, 22.15], [-6.95, 9.73, 22.15], [-10.5, 5.9, 22.03], [-5.72, 4.19, 31.56], [-3.54, 3.22, 31.69], [-1.9, 5.08, 31.48], [-4.42, 2.99, 29.21], [-2.81, 4.8, 29.13], [-13.58, 3.86, 29.12], [-3.6, 4.64, 26.84], [-1.41, 3.62, 26.8], [-12.75, 5.42, 26.77], [-2.23, 3.4, 24.48], [-13.54, 5.25, 24.42], [-4.87, 4.25, 24.37], [-1.37, 4.99, 22.12], [-12.71, 6.83, 21.99], [-3.51, 3.14, 21.97], [-12.22, 4.19, 31.56], [-10.04, 3.22, 31.69], [-8.4, 5.08, 31.48], [-10.91, 2.99, 29.21], [-9.3, 4.8, 29.13], [-7.08, 3.86, 29.12], [-10.09, 4.64, 26.84], [-7.91, 3.62, 26.8], [-6.25, 5.42, 26.77], [-8.73, 3.38, 24.5], [-7.05, 5.26, 24.44], [-11.36, 4.26, 24.38], [-7.86, 5.02, 22.2], [-6.28, 6.85, 21.96], [-9.96, 3.04, 21.99]], "relaxed_positions_A": [[-8.66, 0.01, 6.71], [-6.49, 1.25, 8.21], [-8.65, 2.5, 10.53], [-6.49, 3.75, 12.02], [-6.49, 1.25, 14.28], [-8.66, 2.51, 15.79], [-8.66, 0.06, 17.94], [-6.56, 1.15, 19.59], [-10.82, 3.75, 6.71], [-8.66, 5.0, 8.21], [-10.82, 6.25, 10.53], [-8.66, 7.5, 12.02], [-8.66, 5.0, 14.28], [-10.83, 6.26, 15.81], [-10.88, 3.75, 18.06], [-8.73, 5.02, 19.57], [-12.99, 7.5, 6.71], [-10.82, 8.75, 8.21], [-12.98, 10.0, 10.53], [-10.82, 11.25, 12.02], [-10.82, 8.75, 14.28], [-13.01, 10.0, 15.78], [-13.02, 7.48, 18.0], [-10.81, 8.79, 19.41], [-4.33, 0.01, 6.71], [-2.16, 1.25, 8.21], [-4.32, 2.5, 10.53], [-2.16, 3.75, 12.02], [-2.16, 1.25, 14.28], [-4.35, 2.51, 15.8], [-6.48, 11.21, 18.08], [-2.15, 1.32, 19.59], [-6.49, 3.75, 6.71], [-4.33, 5.0, 8.21], [-6.49, 6.25, 10.53], [-4.33, 7.5, 12.02], [-4.33, 5.0, 14.28], [-6.5, 6.24, 15.79], [-6.52, 3.69, 18.09], [-4.3, 5.0, 19.47], [-8.66, 7.5, 6.71], [-6.49, 8.75, 8.21], [-8.65, 10.0, 10.53], [-6.49, 11.25, 12.02], [-6.49, 8.75, 14.28], [-8.65, 10.0, 15.8], [-8.61, 7.53, 18.02], [-6.41, 8.74, 19.59], [-12.99, 0.01, 6.71], [-10.82, 1.25, 8.21], [-12.98, 2.5, 10.53], [-10.82, 3.75, 12.02], [-10.82, 1.25, 14.28], [-12.99, 2.5, 15.79], [-12.97, 0.02, 18.12], [-10.73, 1.27, 19.57], [-2.16, 3.75, 6.71], [-12.99, 5.0, 8.21], [-2.16, 6.25, 10.53], [-12.99, 7.5, 12.02], [-12.99, 5.0, 14.28], [-2.16, 6.25, 15.8], [-2.16, 3.8, 17.94], [-13.08, 5.02, 19.55], [-4.33, 7.5, 6.71], [-2.16, 8.75, 8.21], [-4.32, 10.0, 10.53], [-2.16, 11.25, 12.02], [-2.16, 8.75, 14.28], [-4.32, 10.01, 15.81], [-4.34, 7.51, 17.97], [-2.21, 8.71, 19.56], [-5.19, 1.38, 31.58], [-3.0, 0.42, 31.72], [-1.37, 2.28, 31.5], [-3.88, 0.18, 29.24], [-2.27, 2.0, 29.15], [-13.04, 1.06, 29.14], [-3.06, 1.84, 26.86], [-0.87, 0.82, 26.82], [-12.21, 2.62, 26.79], [-1.67, 0.57, 24.51], [-13.04, 2.43, 24.5], [-4.32, 1.45, 24.42], [-0.91, 2.23, 22.12], [-12.06, 3.98, 22.08], [-2.94, 0.18, 22.07], [-11.68, 1.38, 31.58], [-9.5, 0.42, 31.72], [-7.86, 2.28, 31.5], [-10.38, 0.18, 29.24], [-8.76, 2.0, 29.15], [-6.55, 1.06, 29.14], [-9.55, 1.84, 26.86], [-7.37, 0.82, 26.82], [-5.71, 2.62, 26.79], [-8.2, 0.58, 24.5], [-6.52, 2.42, 24.49], [-10.85, 1.46, 24.39], [-7.34, 2.17, 22.16], [-5.79, 3.97, 22.1], [-9.49, 0.28, 22.04], [-6.81, 9.82, 31.58], [-4.63, 8.86, 31.72], [-2.99, 10.71, 31.5], [-5.51, 8.62, 29.24], [-3.89, 10.44, 29.15], [-14.66, 9.49, 29.14], [-4.68, 10.28, 26.86], [-2.5, 9.26, 26.82], [-13.83, 11.05, 26.79], [-3.32, 9.01, 24.49], [-14.64, 10.83, 24.51], [-5.94, 9.9, 24.4], [-2.51, 10.55, 22.11], [-11.91, 1.15, 22.18], [-4.58, 8.69, 22.0], [-13.3, 9.82, 31.58], [-11.12, 8.86, 31.72], [-9.48, 10.71, 31.5], [-12.0, 8.62, 29.24], [-10.39, 10.44, 29.15], [-8.17, 9.49, 29.14], [-11.18, 10.28, 26.86], [-8.99, 9.26, 26.82], [-7.34, 11.05, 26.79], [-9.78, 9.04, 24.52], [-8.15, 10.89, 24.52], [-12.44, 9.9, 24.4], [-9.03, 10.68, 22.12], [-5.0, 1.28, 22.07], [-11.08, 8.71, 22.12], [-6.27, 7.01, 31.58], [-4.09, 6.05, 31.72], [-2.45, 7.9, 31.5], [-4.96, 5.81, 29.24], [-3.35, 7.63, 29.15], [-14.12, 6.68, 29.14], [-4.14, 7.46, 26.86], [-1.96, 6.44, 26.82], [-13.29, 8.24, 26.79], [-2.76, 6.21, 24.52], [-14.06, 8.07, 24.46], [-5.39, 7.08, 24.39], [-1.89, 7.77, 22.18], [-13.27, 9.7, 21.95], [-4.03, 5.91, 22.1], [-12.76, 7.01, 31.58], [-10.58, 6.05, 31.72], [-8.94, 7.9, 31.5], [-11.46, 5.81, 29.24], [-9.85, 7.63, 29.15], [-7.63, 6.68, 29.14], [-10.64, 7.46, 26.86], [-8.45, 6.44, 26.82], [-6.8, 8.24, 26.79], [-9.26, 6.22, 24.51], [-7.57, 8.05, 24.52], [-11.88, 7.08, 24.41], [-8.45, 7.82, 22.17], [-6.97, 9.72, 22.19], [-10.5, 5.9, 22.02], [-5.73, 4.19, 31.58], [-3.54, 3.23, 31.72], [-1.91, 5.09, 31.5], [-4.42, 3.0, 29.24], [-2.81, 4.81, 29.15], [-13.58, 3.87, 29.14], [-3.6, 4.65, 26.86], [-1.42, 3.63, 26.82], [-12.75, 5.43, 26.79], [-2.24, 3.4, 24.48], [-13.54, 5.25, 24.48], [-4.87, 4.26, 24.4], [-1.38, 4.98, 22.14], [-12.71, 6.84, 22.05], [-3.51, 3.13, 21.98], [-12.22, 4.19, 31.58], [-10.04, 3.23, 31.72], [-8.4, 5.09, 31.5], [-10.92, 3.0, 29.24], [-9.3, 4.81, 29.15], [-7.09, 3.87, 29.14], [-10.1, 4.65, 26.86], [-7.91, 3.63, 26.82], [-6.26, 5.43, 26.79], [-8.73, 3.39, 24.5], [-7.05, 5.25, 24.48], [-11.35, 4.26, 24.41], [-7.87, 5.01, 22.21], [-6.28, 6.83, 21.99], [-9.94, 3.03, 21.99]], "largest_force_eV_per_A": 0.024}, "notes_on_the_results": {"warnings": ["Sb has few states at its Fermi level, which its faces, strain or doping can therefore move, and it's calculated without spin–orbit coupling."]}, "run_times": ["structure search with the learned potential PET-MAD and D3 (192 atoms): 245 s on 16 vCPUs (AMD EPYC).", "r²SCAN+rVV10 relaxation of a slab in our DFT code, 3 runs (72 to 192 atoms): 66 to 524 s each on 16 vCPUs (AMD EPYC).", "r²SCAN+rVV10 single point of a slab in our DFT code, 2 runs (120 to 192 atoms): 464 to 1,473 s each on 60 vCPUs (Intel Xeon).", "r²SCAN+rVV10 single point of a slab in our DFT code (72 atoms): 199 s on 16 vCPUs (AMD EPYC)."]}